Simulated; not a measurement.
{"material": "amorphous SiO₂/largely crystalline HfO₂ with an oxide layer of 50% B and 50% Ra", "family": "dipole layers between amorphous silica and largely crystalline hafnia", "design": {"dopant": "Ra", "codopant": "B", "share": 50}, "added_cations_1e14_per_cm2": {"B": 3.63, "Ra": 3.63}, "method": "Learned potentials made this structure. NEP89 quenched the two films, and PET-MAD relaxed them, and then, with every mass set to 25 u, melted the middle of the stack at 5000 K, held it at 3200 K for 4.5 ps, cooled it to 1400 K in 9 ps and then to 100 K, and relaxed it. r²SCAN at 500 eV (PAW, Γ point, dipole correction) then relaxed it for up to 12 steps, towards 0.12 eV/Å. Atoms tagged 0 stayed where the potentials put them, and those tagged 2 moved as one body. The undoped stacks' and crystalline oxides' values were calculated beforehand in the DFT code, with the same PAW files. A threshold shift is the vacuum step of a blank, which is the same stack with a layer of HfO₂, less this stack's.", "check_against_measurements": "This method missed its check: for six elements, differences between mean shifts were 0.32 V off, where 0.25 was allowed and predicting no change gives 0.44. That supports a large change's direction, and not its size. The other quantities are unchecked. No measured shift was compared for B. No measured shift was compared for Ra.", "limits": "There is no silicon channel, gate metal or fixed charge, and the layer was put at the interface by hand. The potentials have no explicit long-range electrostatics. PET-MAD's energies favour large dipoles more than r²SCAN's do, so it probably exaggerates differences between layers. The slab's free faces can set its gap. The melt's height is fixed by an assumed volume for each oxide, which the added thickness mostly repeats.", "note": "This is one small glass. Its step scatters from glass to glass by 0.6 to 1.2 V, depending on the layer, so only the mean of many is a prediction. A state's shares are as the DFT code divides it among the atoms, and another division would give other shares.", "zero_of_the_shifts": "The blank only adds HfO₂ to HfO₂, which should shift nothing, yet its vacuum step lies 0.26 ± 0.05 V from that of the stack with no layer, for an unknown cause. So the zero of these shifts is unsure by about that much, and those from the blank were mostly more negative than the measured ones.", "threshold_shift_of_all_cells_V": {"mean": -0.933, "standard_error": 0.08, "cells": 128, "mean_from_the_stack_with_no_layer": -0.669}, "r2SCAN": {"vacuum_step_hafnia_less_silica_eV": -1.445, "slab_gap_eV": 4.007, "highest_filled_state_shares": {"O": 0.94, "Si": 0.0, "Hf": 0.03, "B": 0.01, "Ra": 0.02}, "lowest_empty_state_shares": {"O": 0.39, "Si": 0.0, "Hf": 0.6, "B": 0.0, "Ra": 0.0}, "threshold_shift_V": 0.529, "largest_force_left_eV_per_angstrom": 0.091, "dopants": {"B": {"effective_coordination_number": 2.9, "oxygen_bond_angstrom": 1.37, "share_of_its_oxygens_on_Si": 0.09, "share_of_its_oxygens_on_Hf": 0.73}, "Ra": {"effective_coordination_number": 5.6, "oxygen_bond_angstrom": 2.835, "share_of_its_oxygens_on_Si": 0.33, "share_of_its_oxygens_on_Hf": 0.67}}, "Si_O_Si_bridges": 45, "oxygens_on_one_Si": 6, "O_O_bonds": 0}, "structure_from_the_learned_potentials": {"cell_angstrom": [10.5, 10.5, 30.0], "elements": "O O O O O O O O O O Si O O Si O Si O Si Si Si O O Si O Si Si O O O O O O O O O Si Si Si Si O O O O Si Si Si Si O O O O O O Si O Si Si Si O Si Si O O O Si O O O O O O O O O Hf O O Hf O O O O Hf Hf O Hf Hf O O O O O O O Hf Hf Hf O O O Hf O O O O Hf O O O O O Hf Hf O O O O Hf O O O Hf Hf O O Hf Hf O O O Hf O Hf O O Hf Hf O Hf O Hf O O O O B O O Ra O O B O B Ra O O B O Ra Ra O", "tags": "111111010110011001101100110001111110100000001100101011010100010101000000212212122222111121121111122112211112221212222211212122112222211111212211111111111111111111", "positions_angstrom": [[2.56, 6.148, 12.656], [4.04, 2.054, 14.235], [9.803, 10.065, 11.226], [1.527, 0.421, 10.017], [9.929, 4.504, 11.122], [7.661, 0.803, 12.286], [4.453, 9.65, 7.08], [5.787, 1.639, 17.041], [8.537, 1.467, 6.632], [8.774, 6.768, 11.349], [3.773, 5.564, 11.723], [7.376, 3.233, 5.319], [0.946, 4.693, 7.321], [4.048, 2.602, 12.662], [5.78, 10.358, 10.762], [6.876, 3.673, 9.242], [5.668, 2.308, 6.844], [8.399, 1.49, 13.535], [1.656, 1.952, 10.534], [7.638, 4.477, 6.36], [7.49, 4.725, 10.285], [6.971, 2.115, 9.729], [7.037, 1.801, 6.104], [3.736, 7.984, 9.14], [10.252, 3.407, 12.234], [0.015, 10.303, 9.812], [4.227, 7.091, 6.733], [0.634, 2.072, 6.912], [2.06, 8.692, 7.214], [1.161, 9.514, 13.078], [4.204, 4.225, 12.516], [3.44, 5.47, 10.108], [9.649, 0.509, 13.835], [0.332, 2.132, 11.474], [8.111, 6.282, 14.027], [10.15, 5.696, 7.344], [9.045, 6.994, 12.966], [1.544, 3.213, 7.65], [5.978, 0.838, 9.491], [6.539, 0.26, 5.727], [0.088, 8.867, 9.046], [5.784, 6.479, 8.709], [7.687, 3.846, 7.858], [4.573, 2.698, 7.97], [6.077, 0.515, 12.199], [4.529, 6.702, 9.752], [0.469, 8.68, 7.464], [9.09, 5.178, 6.219], [4.889, 6.766, 11.395], [5.279, 3.87, 8.884], [5.521, 10.234, 13.486], [10.352, 9.984, 6.688], [2.884, 2.188, 11.587], [10.151, 9.799, 12.794], [9.738, 0.863, 8.819], [1.31, 5.537, 13.523], [5.798, 6.813, 7.102], [8.929, 5.503, 10.341], [4.536, 1.378, 8.926], [9.944, 0.983, 7.218], [3.575, 8.362, 7.55], [9.095, 8.606, 13.266], [6.461, 5.6, 6.273], [0.935, 4.012, 13.178], [6.073, 9.755, 6.944], [7.327, 1.601, 14.75], [9.519, 5.755, 8.838], [6.605, 8.215, 6.792], [3.15, 3.108, 7.309], [6.627, 10.364, 8.359], [1.504, 2.949, 9.238], [10.481, 7.232, 6.947], [4.636, 1.44, 22.864], [1.731, 8.446, 18.804], [1.134, 8.161, 24.253], [1.131, 9.415, 22.67], [2.772, 3.026, 20.228], [6.383, 5.577, 23.153], [9.967, 2.894, 20.741], [1.136, 6.69, 22.866], [6.382, 4.202, 24.623], [8.13, 9.417, 22.67], [9.883, 5.578, 23.153], [4.636, 2.91, 24.255], [4.268, 7.66, 19.688], [1.173, 4.211, 20.483], [5.482, 0.893, 15.202], [8.083, 7.918, 18.951], [8.133, 6.692, 22.863], [7.994, 2.628, 19.174], [0.718, 3.812, 16.25], [1.137, 4.164, 22.673], [6.463, 8.097, 20.794], [6.507, 0.145, 20.938], [2.991, 6.558, 18.502], [1.037, 9.453, 20.561], [9.743, 1.56, 19.237], [2.885, 1.762, 24.681], [2.883, 4.203, 24.632], [8.251, 0.078, 18.87], [8.2, 4.107, 20.558], [9.879, 1.763, 24.68], [2.885, 7.013, 24.681], [6.375, 5.201, 20.977], [5.034, 9.544, 16.085], [6.28, 6.779, 19.272], [7.989, 5.383, 18.957], [6.383, 9.453, 24.629], [8.134, 1.445, 22.855], [4.634, 6.692, 22.862], [2.886, 10.233, 20.984], [9.881, 0.327, 23.154], [4.465, 4.181, 20.553], [6.382, 7.011, 24.68], [9.883, 7.013, 24.679], [4.64, 9.416, 22.668], [4.631, 4.165, 22.672], [2.883, 0.327, 23.153], [1.14, 5.835, 19.187], [9.763, 5.389, 20.936], [1.133, 1.44, 22.87], [4.75, 9.374, 20.562], [4.635, 8.161, 24.253], [9.904, 0.17, 20.954], [2.884, 9.454, 24.622], [8.134, 2.911, 24.249], [6.43, 1.202, 18.938], [5.392, 2.61, 19.812], [8.134, 4.169, 22.667], [6.388, 1.76, 24.678], [8.133, 8.162, 24.254], [9.882, 4.205, 24.625], [6.386, 0.325, 23.153], [2.848, 5.42, 21.067], [0.829, 0.068, 18.758], [9.696, 6.608, 19.074], [8.17, 9.245, 20.493], [2.627, 4.975, 17.179], [1.134, 2.913, 24.258], [4.857, 10.417, 18.9], [2.884, 5.575, 23.158], [9.878, 9.454, 24.626], [10.024, 8.124, 20.503], [4.675, 5.348, 18.888], [1.769, 5.601, 15.078], [4.932, 8.359, 16.861], [6.017, 7.741, 17.427], [3.696, 7.736, 16.964], [3.144, 1.767, 18.016], [8.993, 2.986, 13.191], [9.722, 6.688, 17.121], [0.27, 2.984, 17.279], [0.106, 6.543, 13.278], [1.28, 9.449, 17.924], [8.356, 4.69, 15.976], [0.71, 3.113, 18.582], [9.855, 2.015, 17.107], [1.722, 4.81, 16.224], [5.436, 2.01, 12.109], [2.864, 8.578, 14.466], [8.858, 8.983, 16.292], [1.187, 9.454, 16.618]]}, "structure_after_r2SCAN": {"cell_angstrom": [10.5, 10.5, 30.0], "elements": "O O O O O O O O O O Si O O Si O Si O Si Si Si O O Si O Si Si O O O O O O O O O Si Si Si Si O O O O Si Si Si Si O O O O O O Si O Si Si Si O Si Si O O O Si O O O O O O O O O Hf O O Hf O O O O Hf Hf O Hf Hf O O O O O O O Hf Hf Hf O O O Hf O O O O Hf O O O O O Hf Hf O O O O Hf O O O Hf Hf O O Hf Hf O O O Hf O Hf O O Hf Hf O Hf O Hf O O O O B O O Ra O O B O B Ra O O B O Ra Ra O", "tags": "111111010110011001101100110001111110100000001100101011010100010101000000212212122222111121121111122112211112221212222211212122112222211111212211111111111111111111", "positions_angstrom": [[2.367, 6.48, 12.37], [3.956, 2.352, 14.191], [9.655, 10.146, 11.162], [1.476, 0.447, 10.103], [9.938, 4.63, 11.143], [7.69, 1.22, 12.241], [4.453, 9.65, 7.08], [5.77, 2.49, 16.836], [8.537, 1.467, 6.632], [8.648, 6.876, 11.224], [3.619, 5.737, 11.646], [7.376, 3.233, 5.319], [0.946, 4.693, 7.321], [3.983, 2.834, 12.618], [5.801, 10.517, 10.856], [6.876, 3.673, 9.242], [5.668, 2.308, 6.844], [8.496, 1.716, 13.538], [1.63, 1.997, 10.56], [7.638, 4.477, 6.36], [7.49, 4.716, 10.285], [6.979, 2.112, 9.687], [7.037, 1.801, 6.104], [3.736, 7.984, 9.14], [10.359, 3.601, 12.288], [-0.013, 10.306, 9.814], [4.227, 7.091, 6.733], [0.634, 2.072, 6.912], [2.06, 8.692, 7.214], [0.987, 9.397, 12.945], [3.993, 4.458, 12.536], [3.416, 5.504, 10.028], [9.634, 0.585, 13.747], [0.37, 2.277, 11.547], [7.745, 6.425, 13.818], [10.15, 5.696, 7.344], [8.787, 7.106, 12.861], [1.544, 3.213, 7.65], [5.978, 0.838, 9.491], [6.539, 0.26, 5.727], [0.088, 8.867, 9.046], [5.784, 6.479, 8.709], [7.687, 3.846, 7.858], [4.573, 2.698, 7.97], [6.124, 0.86, 12.194], [4.531, 6.709, 9.725], [0.469, 8.68, 7.464], [9.09, 5.178, 6.219], [4.834, 6.837, 11.354], [5.279, 3.87, 8.884], [5.582, 10.621, 13.502], [10.352, 9.984, 6.688], [2.907, 2.257, 11.539], [10.008, 9.823, 12.716], [9.738, 0.863, 8.819], [1.222, 5.891, 13.382], [5.798, 6.813, 7.102], [8.895, 5.552, 10.33], [4.536, 1.378, 8.926], [9.944, 0.983, 7.218], [3.575, 8.362, 7.55], [8.874, 8.718, 13.174], [6.461, 5.6, 6.273], [1.07, 4.291, 13.132], [6.073, 9.755, 6.944], [7.47, 1.786, 14.79], [9.519, 5.755, 8.838], [6.605, 8.215, 6.792], [3.15, 3.108, 7.309], [6.627, 10.364, 8.359], [1.504, 2.949, 9.238], [10.481, 7.232, 6.947], [4.584, 2.305, 22.614], [1.675, 9.227, 18.588], [1.082, 9.026, 24.004], [1.079, 10.28, 22.421], [2.765, 3.872, 19.999], [6.33, 6.442, 22.904], [9.921, 3.717, 20.488], [1.084, 7.555, 22.616], [6.33, 5.067, 24.374], [8.078, 10.282, 22.421], [9.831, 6.444, 22.904], [4.583, 3.775, 24.006], [4.234, 8.508, 19.453], [1.126, 4.995, 20.234], [5.515, 1.402, 15.155], [8.044, 8.707, 18.74], [8.081, 7.558, 22.614], [7.985, 3.434, 18.913], [0.683, 4.607, 16.049], [1.084, 5.029, 22.424], [6.413, 8.972, 20.566], [6.457, 1.0, 20.709], [2.927, 7.322, 18.361], [0.995, 10.281, 20.304], [9.706, 2.355, 18.985], [2.833, 2.627, 24.431], [2.831, 5.068, 24.382], [8.185, 0.888, 18.638], [8.118, 4.901, 20.316], [9.826, 2.629, 24.431], [2.833, 7.879, 24.432], [6.329, 6.093, 20.775], [4.945, 10.24, 16.056], [6.236, 7.587, 19.099], [7.903, 6.156, 18.744], [6.331, 10.319, 24.379], [8.082, 2.31, 22.605], [4.581, 7.557, 22.612], [2.831, 11.078, 20.758], [9.829, 1.192, 22.905], [4.426, 5.008, 20.325], [6.33, 7.876, 24.431], [9.831, 7.878, 24.43], [4.587, 10.282, 22.419], [4.578, 5.03, 22.423], [2.831, 1.193, 22.904], [1.059, 6.593, 18.968], [9.68, 6.196, 20.708], [1.08, 2.305, 22.621], [4.692, 10.233, 20.315], [4.583, 9.026, 24.004], [9.865, 1.016, 20.713], [2.832, 10.32, 24.373], [8.081, 3.776, 24.0], [6.398, 2.043, 18.741], [5.52, 3.51, 19.706], [8.081, 5.034, 22.418], [6.336, 2.626, 24.428], [8.08, 9.027, 24.005], [9.83, 5.07, 24.375], [6.334, 1.19, 22.903], [2.801, 6.301, 20.797], [0.789, 0.867, 18.502], [9.62, 7.374, 18.84], [8.138, 10.066, 20.245], [2.594, 5.724, 17.026], [1.081, 3.778, 24.008], [4.792, 11.307, 18.688], [2.832, 6.44, 22.908], [9.826, 10.32, 24.376], [9.978, 8.964, 20.266], [4.655, 6.166, 18.678], [1.861, 6.234, 14.841], [4.864, 9.017, 16.733], [5.988, 8.427, 17.222], [3.646, 8.381, 16.764], [3.071, 2.605, 17.688], [9.163, 3.188, 13.312], [9.663, 7.288, 16.926], [0.223, 3.799, 17.064], [-0.192, 6.575, 13.227], [1.203, 10.208, 17.678], [8.067, 5.096, 15.946], [0.709, 3.855, 18.356], [9.75, 2.891, 16.878], [1.719, 5.556, 16.042], [5.422, 2.334, 12.08], [3.05, 9.003, 14.144], [8.72, 9.534, 16.05], [1.061, 10.162, 16.392]]}, "run_times": ["melt and quench of 2 cells with the learned potential PET-MAD, 64 runs (162 atoms): 3,363 to 5,382 s each on 4 vCPUs (AMD EPYC).", "r²SCAN relaxation, 128 runs (162 atoms): 277 to 1,927 s each on 16 vCPUs (AMD EPYC, Intel Xeon).", "HSE06 single point, 4 runs (162 atoms): 402 to 919 s each on 16 vCPUs (AMD EPYC, Intel Xeon)."]}